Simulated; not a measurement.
{"formula": "Mg2Fe3Sn", "space_group": "R-3m", "property": "Mössbauer parameters", "of": {"nucleus": "119Sn"}, "method": {"name": "r²SCAN", "program": "dft", "known_error": "In our tests its isomer shifts missed 27 measured ones by 0.12 mm/s on average, and its splittings were typically a quarter off, and too large for tin(II)."}, "notes": ["The parameters are for atoms at rest. Velocities are for the γ ray of 23.87 keV. The splitting has the sign of eQVzz, for the excited level's tabulated quadrupole moment Q of −132 mb (Stone, IAEA, INDC(NDS)-0833, 2021).", "The hyperfine field rests on the calculated magnetic order, leaves out its orbital and dipolar parts, and isn't given as a value. At Sb in Pd₂MnSb it was 15% too large (Phys. Rev. C 13, OSTI 7362589).", "The isomer shift is against CaSnO₃ or SnO₂, from the density at the nucleus by a straight line that is fitted to the measured shifts of 27 sites. How well it ranks similar crystals hasn't been tested.", "Spin–orbit coupling is left out, which can move the gradients at and beside Sn. In our tests it moved some heavy elements' by next to nothing, and Bi's in Bi₂Se₃ by over half.", "The gradients are those of the magnetic state, whose order, uneven filling of the orbitals or slight distortion can give a site a gradient or an asymmetry that the structure's symmetry forbids.", "The remaining notes are on the crystal's structure and ground state.", "r²SCAN puts the magnetic metals Cr, Fe and Co too low in energy beside many of their compounds, so one that has been made can seem unstable, most of all where that element is among its competing phases.", "r²SCAN can give a metal moments that are too large, or that the real one lacks, and can choose the wrong order."], "values": {"sites": {"Sn": {"isomer_shift_mm_per_s": 1.6, "quadrupole_splitting_mm_per_s": 1.44, "Vzz_1e21_V_per_m2": -17.4, "asymmetry": 0, "Vzz_axis": "along c", "contact_hyperfine_field_T": null}}}, "structure": {"cell": {"a": 5.153, "c": 12.914}, "sites": [["Mg", "6c", 0, 0, 0.381], ["Fe", "9d", 0.5, 0, 0.5], ["Sn", "3a", 0, 0, 0]], "relaxed_in": "r²SCAN", "starting_structure": "a guess, made by putting other elements into a structure that a learned potential had relaxed, and scaling its cell"}, "ground_state": {"method": "r²SCAN", "program": "dft", "energy_above_hull_meV_per_atom": 230, "magnetic_order": "antiferromagnetic"}, "notes_on_the_results": {"notes": ["At Sn the calculation gives a contact hyperfine field of zero.", "By Löwdin's projections, Sn's valence shell holds 1.55 s and 3.75 p electrons, of which the p orbital along the axis of Vzz holds 1.25 electrons, and the two across it 1.25 each on average. These counts move charge from anions to cations, so they compare only between sites with like neighbours, and to about 0.03 electron. In our tests an imbalance of under 0.2 electron followed the gradient poorly. In a few test crystals an s electron was worth about +3.6 mm/s of shift, and a p electron −0.4."]}, "run_times": {"this_property": ["r²SCAN single point with electric field gradients, 2 runs (12 atoms, spin-polarised): 16 s (500 k-points) and 30 s (1,323 k-points) on 16 vCPUs (AMD EPYC).", "r²SCAN single point (12 atoms, 500 k-points, spin-polarised): 21 s on 16 vCPUs (AMD EPYC).", "Together these used 18 vCPU-minutes."]}}